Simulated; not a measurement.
{"formula": "MoTeO6", "space_group": "R-3", "property": "point defect", "of": {"defect": "Nb on Mo's site"}, "method": {"name": "DD-RSH-CAM supercell at one k-point, with the atoms held where r²SCAN left them after a search in PBEsol, and corrected for its size", "program": "VASP 6.6.1, with our DFT code for the band gap and the permittivities, and pydefect 0.10.1 for the correction", "known_error": "Four deep acceptors' levels were 0.4 to 1.2 eV deeper than measured."}, "notes": ["Charges from +3 to −1 were calculated, in a supercell of 64 atoms whose images lie 10.1 Å apart. There, at one mean-value k-point, away from Γ, VASP relaxed 18 defect structures with PBEsol, and then, with r²SCAN, the best at each charge that the defect held. A relaxation stops, often at its first step in the second functional, once it is predicted to gain under 4 meV more in the first or 8 meV in the second, and that gain is counted. One that runs out of steps may have up to 50 meV left. The size correction (after Kumagai and Oba) uses a static permittivity of 50 to 61 by axis.", "Where Nb has a partly filled d or f shell, its levels are less sure, since its structures and spins come from semilocal functionals, and a hybrid too can misplace such a shell.", "This Nb has no valence electron left to give once the defect's charge is −1, so at +3 the further holes are on the host's atoms. Only the nearest neighbours are listed, so longer bonds may be left out.", "The remaining notes are on the crystal's structure and ground state.", "The gap in r²SCAN is typically 20 to 30% too narrow, by our tests."], "caution": "Some of these results are doubtful; see the notes after them.", "values": {"host_band_gap_eV": 3.47, "stable_charges": [3, -1], "further_charges_may_be_stable": true, "transition_levels": [{"charges": "+3/-1", "above_valence_band_eV": 1.62, "below_conduction_band_eV": 1.85}]}, "structure": {"cell": {"a": 5.05, "c": 13.12}, "sites": [["Mo", "3a", 0, 0, 0], ["Te", "3b", 0, 0, 0.5], ["O", "18f", -0.0002, 0.3927, 0.2506]], "relaxed_in": "r²SCAN", "starting_structure": "a calculated one from the Alexandria database"}, "ground_state": {"method": "r²SCAN", "program": "our DFT code", "energy_above_hull_meV_per_atom": 56, "magnetic_order": "none"}, "notes_on_the_results": {"notes": ["VASP then ran DD-RSH-CAM on six of the defect's structures and on the perfect cell, with the atoms held. Those are the states that were stable in r²SCAN or might become so, with any other spin that lay lowest in PBEsol but that neither of the two could hold, and the hybrid hasn't tested any other charge. The valence-band top is the perfect cell's highest level, moved by r²SCAN's step from its k-point to the true top, and the gap of 3.5 eV is DD-RSH-CAM's by our DFT code. These values leave out spin–orbit coupling, which hardly changes the ground state's gap. DD-RSH-CAM's share of exact exchange falls from 100% at short range to 16% at long range, which is the inverse of the crystal's electronic permittivity, and is half way between at 0.4 Å. Where a band edge is made of d levels whose shell isn't full, DD-RSH-CAM's gap can be far too wide: by 1 to 3 eV in the monoxides from MnO to NiO (Liu et al., 2020, J. Phys.: Condens. Matter 32, 015502). In our tests it is 0.7 eV too wide in TiO₂, whose shell is empty, and in LiCoO₂, whose cobalt has no moment, it is 6.5 eV where HSE06 gives 4.2.", "As the Fermi level rises through the gap, the defect's charge goes from +3 to −1. (+3/−1) lies 1.62 eV above the valence-band top and 1.85 eV below the conduction-band bottom. It takes more than one electron at once (negative U), and there the charge +2 lies 0.19 eV higher, +1 lies 0.70 eV higher and 0 lies 0.06 eV higher.", "Counting from the valence-band top, the study from r²SCAN's energies, in HSE06's gap of 2.9 eV, has (+3/−1) at 1.00 eV. That puts (+3/−1) 1.87 eV below HSE06's conduction-band bottom.", "At a charge of −1, it has 6 O at 1.97 Å, where Mo had 6 O at 1.90 Å. At a charge of +3, it has 5 O at 1.83 to 2.22 Å, where Mo had 6 O at 1.90 Å (of which 1 O is now 2.50 Å away), and lies 0.3 Å off the site, and one O atom has moved 1.6 Å off its site, and two O have formed a bond of 1.48 Å.", "At a charge of +3, DD-RSH-CAM leaves a force of 2.2 eV/Å, net of any in the perfect cell, on an atom, so that state might gain up to some tenths of an eV by relaxing."]}, "run_times": {"this_property": ["Our DFT code, r²SCAN DFPT permittivity and Born charges with their ground state (8 atoms, 162 k-points, further k-points of its own for the field's response): 12 s on 16 vCPUs (AMD EPYC).", "Our DFT code, RPA@r²SCAN dielectric matrix at one q-point with its ground state (8 atoms, 9 k-points, 867 empty bands, 150 eV screening cutoff): 19 s on 4 vCPUs (Intel Xeon).", "Our DFT code, DD-RSH-CAM single point (8 atoms, 98 k-points): 28 s on 16 vCPUs (Intel Xeon).", "Our DFT code, DD-RSH-CAM's screened stand-in single point with band energies (8 atoms, 98 k-points, bands at 3 k-points): 54 s on 16 vCPUs (Intel Xeon).", "Our DFT code, r²SCAN single point (8 atoms, 98 k-points): 6 s on 4 vCPUs (Intel Xeon).", "Our DFT code, HSE06 single point with band energies (8 atoms, 98 k-points, bands at 3 k-points): 28 s on 16 vCPUs (Intel Xeon).", "Our DFT code, r²SCAN single point with band energies (8 atoms, 6×6×6 k-mesh, bands at 4 k-points): 7 s on 4 vCPUs (Intel Xeon).", "Our DFT code, r²SCAN DFPT Γ-point phonons, permittivity and Born charges with their ground state (8 atoms, 162 k-points, further k-points of its own for the field's response): 69 s on 16 vCPUs (Intel Xeon).", "pydefect, finite-size charge corrections, 29 runs: 2 to 4 s each on 4 vCPUs, summing to 65 s.", "Its runs, timed or not, include those on the perfect crystal, and the semilocal search for the defect's structures."]}}